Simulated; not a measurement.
{"series": "Ar through openings in monolayer 1H-WS₂", "what_changes": "the opening", "about": "These values are gathered from the members' own records, and the series may have further members that aren't given here. A pair of members is compared in the methods that have both. The methods disagree on it if two put it in opposite orders, each by more than any stated margin, and it's otherwise too close to tell if one is within that margin. Signs are counted likewise. A percentage is null where the mean size is within the margin. Agreement between methods doesn't show that they're right.", "quantities": [{"quantity": "the highest saddle on the lowest way through that was found, over the free gas and the empty sheet (negative where it's no barrier to a molecule that comes from the gas), in eV", "methods_and_checks": ["Plane-wave PAW DFT in VASP 6.6.1, on a neutral, free-standing sheet. r²SCAN+rVV10 (in TaS₂ and NbS₂, rev-vdW-DF2) relaxed the minima and paths, which the learned potential PET-MAD-S 1.6 proposed, and the other functionals are single points at its structures. Energies are static, with no zero-point terms. This kind missed four of its five marks against measurements, in r²SCAN+rVV10, one of them only for want of two rates. The barriers out of bilayer silica's cage for Ar, Kr and Xe are 1% under, 11% over and 22% over those that we infer from release temperatures on Ru (Zhong et al., Adv. Funct. Mater. 29, 1806583), so their rise from Ar to Xe is 57% too steep. Ten wells on graphene are 19% deeper in all than values scaled from graphite's, and neon's twice as deep. Three wells' heights are within 4%. Of twelve measured limits on rates through perfect sheets, ten are met, and for two we have no rate. We found no measured barrier for a known vacancy, boundary or hole, so those are unchecked. The search can miss a lower path or minimum. Eight random cases were searched again, harder and from another seed: seven gave the same within 2 meV, and one a top 16% higher. In cells 1.8 times as large, three cases on graphene and h-BN had tops and wells within 7%. The other functionals are at the main one's lattice constant, so part of their spread is strain. In graphene and h-BN, RPBE gains about 0.8 eV for each Å by which the sheet's bonds lengthen in all, which can be most of a low barrier, and rev-vdW-DF2 a third of that. On the chalcogenides that turns the relaxations' noise into up to 0.01 eV, or all of helium's well. "], "members": [{"member": "no defect", "r²SCAN+rVV10": 14.49, "HSE06+D3(BJ)": 14.58, "rev-vdW-DF2": 13.83, "RPBE+D3(0)": 14.66}, {"member": "one S vacancy in the upper face", "note": "There is no barrier to give, as the learned potential found no way on which the gas came through whole and left the sheet's atoms in their places. DFT didn't test that."}, {"member": "two S vacancies, one in each face and as close as they can be", "note": "The top of the path lies at 7.72 eV from the free guest in r²SCAN+rVV10's final single points on the coarser mesh, but at 7.35 on the quicker settings, so either the softer datasets matter that much, or one of those runs is in another state.", "r²SCAN+rVV10": 7.79, "HSE06+D3(BJ)": 7.39, "rev-vdW-DF2": 7.68, "RPBE+D3(0)": 8.3}, {"member": "a vacancy of one W and three of its S neighbours (cut from the upper face)", "note": "At the path's start one of the sheet's atoms has gone over to its other face, so the well there is of another form of the opening, and isn't given. The path's images include that atom's move, which the gas needn't cause.", "r²SCAN+rVV10": 4.02, "HSE06+D3(BJ)": 4.08, "rev-vdW-DF2": 3.89, "RPBE+D3(0)": 4.17}], "agreement": {"margin": 0.05, "all methods": {"on_each_member's_sign": {"agree": 3, "disagree": 0}, "on_each_pair's_order": {"agree": 3, "disagree": 0}}, "HSE06+D3(BJ) against r²SCAN+rVV10": {"on_each_member's_sign": {"agree": 3, "disagree": 0}, "on_each_pair's_order": {"agree": 3, "disagree": 0}, "mean_difference": -0.0833, "mean_absolute_difference_as_percent_of_the_mean_size": 2.1, "mean_absolute_difference_in_changes_between_members_as_percent_of_their_mean_size": 4.7}, "rev-vdW-DF2 against r²SCAN+rVV10": {"on_each_member's_sign": {"agree": 3, "disagree": 0}, "on_each_pair's_order": {"agree": 3, "disagree": 0}, "mean_difference": -0.3, "mean_absolute_difference_as_percent_of_the_mean_size": 3.4, "mean_absolute_difference_in_changes_between_members_as_percent_of_their_mean_size": 5.3}, "RPBE+D3(0) against r²SCAN+rVV10": {"on_each_member's_sign": {"agree": 3, "disagree": 0}, "on_each_pair's_order": {"agree": 3, "disagree": 0}, "mean_difference": 0.277, "mean_absolute_difference_as_percent_of_the_mean_size": 3.2, "mean_absolute_difference_in_changes_between_members_as_percent_of_their_mean_size": 3.4}}}, {"quantity": "the lowest unbonded minimum that was found at the opening before any hump of the way through, from above, over the free gas and the empty sheet (negative where it binds), in eV", "methods_and_checks": ["Plane-wave PAW DFT in VASP 6.6.1, on a neutral, free-standing sheet. r²SCAN+rVV10 (in TaS₂ and NbS₂, rev-vdW-DF2) relaxed the minima and paths, which the learned potential PET-MAD-S 1.6 proposed, and the other functionals are single points at its structures. Energies are static, with no zero-point terms. This kind missed four of its five marks against measurements, in r²SCAN+rVV10, one of them only for want of two rates. The barriers out of bilayer silica's cage for Ar, Kr and Xe are 1% under, 11% over and 22% over those that we infer from release temperatures on Ru (Zhong et al., Adv. Funct. Mater. 29, 1806583), so their rise from Ar to Xe is 57% too steep. Ten wells on graphene are 19% deeper in all than values scaled from graphite's, and neon's twice as deep. Three wells' heights are within 4%. Of twelve measured limits on rates through perfect sheets, ten are met, and for two we have no rate. We found no measured barrier for a known vacancy, boundary or hole, so those are unchecked. The search can miss a lower path or minimum. Eight random cases were searched again, harder and from another seed: seven gave the same within 2 meV, and one a top 16% higher. In cells 1.8 times as large, three cases on graphene and h-BN had tops and wells within 7%. The other functionals are at the main one's lattice constant, so part of their spread is strain. In graphene and h-BN, RPBE gains about 0.8 eV for each Å by which the sheet's bonds lengthen in all, which can be most of a low barrier, and rev-vdW-DF2 a third of that. On the chalcogenides that turns the relaxations' noise into up to 0.01 eV, or all of helium's well. "], "members": [{"member": "no defect", "r²SCAN+rVV10": -0.093, "HSE06+D3(BJ)": -0.127, "rev-vdW-DF2": -0.098, "RPBE+D3(0)": -0.109}, {"member": "one S vacancy in the upper face", "r²SCAN+rVV10": -0.154, "HSE06+D3(BJ)": -0.189, "rev-vdW-DF2": -0.146, "RPBE+D3(0)": -0.159}, {"member": "two S vacancies, one in each face and as close as they can be", "r²SCAN+rVV10": -0.15, "HSE06+D3(BJ)": -0.186, "rev-vdW-DF2": -0.141, "RPBE+D3(0)": -0.155}, {"member": "a vacancy of one W and three of its S neighbours (cut from the upper face)", "note": "At the path's start one of the sheet's atoms has gone over to its other face, so the well there is of another form of the opening, and isn't given. The path's images include that atom's move, which the gas needn't cause."}], "agreement": {"margin": 0.02, "all methods": {"on_each_member's_sign": {"agree": 3, "disagree": 0}, "on_each_pair's_order": {"agree": 2, "disagree": 0, "too_close_to_tell": 1}}, "HSE06+D3(BJ) against r²SCAN+rVV10": {"on_each_member's_sign": {"agree": 3, "disagree": 0}, "on_each_pair's_order": {"agree": 2, "disagree": 0, "too_close_to_tell": 1}, "mean_difference": -0.035, "mean_absolute_difference_as_percent_of_the_mean_size": 26.4, "mean_absolute_difference_in_changes_between_members_as_percent_of_their_mean_size": 3.3}, "rev-vdW-DF2 against r²SCAN+rVV10": {"on_each_member's_sign": {"agree": 3, "disagree": 0}, "on_each_pair's_order": {"agree": 2, "disagree": 0, "too_close_to_tell": 1}, "mean_difference": 0.004, "mean_absolute_difference_as_percent_of_the_mean_size": 5.5, "mean_absolute_difference_in_changes_between_members_as_percent_of_their_mean_size": 23.0}, "RPBE+D3(0) against r²SCAN+rVV10": {"on_each_member's_sign": {"agree": 3, "disagree": 0}, "on_each_pair's_order": {"agree": 2, "disagree": 0, "too_close_to_tell": 1}, "mean_difference": -0.00867, "mean_absolute_difference_as_percent_of_the_mean_size": 6.5, "mean_absolute_difference_in_changes_between_members_as_percent_of_their_mean_size": 18.0}}}]}